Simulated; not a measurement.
{"formula": "TiFeCo2Ir2Ga2", "space_group": "P-4m2", "property": "optical response and colour of a metal", "method": {"name": "r²SCAN", "program": "dft", "known_error": "In our tests on 21 metals, its reflectance near 633 nm missed the measured one by 4 percentage points in the median, but by 19 to 28 in copper, TiN and AuAl₂, and in an earlier test by 38 in VN."}, "notes": ["The spectrum is that of independent particles, without local fields or spin–orbit coupling. The free electrons' damping isn't calculated, but taken as 0.1 eV. The transitions between bands are smeared by 0.1 eV, and their lifetimes, which would smooth peaks and dips, are left out.", "A reflectance is a flat surface's at normal incidence, and the colour is that of its mirror reflection in daylight. They and ε are means over polarisations. The film is free-standing and has that mean ε, and the sunlight is AM1.5G. The sphere is far smaller than the wavelength, and a value for a range is a mean over photon energy.", "These are the figures of the magnetic order that is given, and can change much with that order. The plasma energy and colour can be far off if the moments are false.", "The lowest plasmon is taken as the first energy at which ε₁ rises through zero with an ε₂ under 2, or under 5 if that zero is sharp. The strongest peak of energy loss can lie far higher. Over 8 eV ε₁ often grazes zero, so the plasmon can be many eV wide, and another zero could have counted. Its energy hasn't been tested against measurement.", "The remaining notes are on the crystal's structure and ground state.", "r²SCAN puts the magnetic metals Cr, Fe and Co too low in energy beside many of their compounds, so one that has been made can seem unstable, most of all where that element is among its competing phases.", "r²SCAN can give a metal moments that are too large, or that the real one lacks, and can choose the wrong order."], "values": {"unscreened_plasma_energy_of_free_electrons_eV": 3.08, "least_unscreened_plasma_energy_over_polarisations_eV": 1.74, "polarisation_of_plasmon_and_onset": "across c", "lowest_plasmon_eV": 19.31, "interband_onset_eV": null, "reflectance_percent": {"450 nm": 57, "550 nm": 57, "633 nm": 53, "650 nm": 53}, "permittivity_at_633_nm": {"ε1": 21, "ε2": 25}, "interband_ε2": {"0.5 eV": 18, "0.75 eV": 9.3, "1 eV": 13, "1.25 eV": 15, "1.5 eV": 20, "2 eV": 26, "3 eV": 26, "5 eV": 10}, "colour_CIELAB": {"L*": 79, "a*": -1, "b*": -1, "C*": 2}, "sunlight_absorbed_by_an_opaque_piece_percent": 48, "daylight_through_a_10_nm_film_percent": 13, "width_of_hyperbolic_range_eV": 0.0, "absorption_of_a_small_sphere_in_water_um2_per_um3": {"400 to 700 nm": 7.6, "700 to 1350 nm": 2.7}, "mean_interband_ε2_from_800_to_2500_nm": 14}, "structure": {"cell": {"a": 4.215, "c": 5.927}, "sites": [["Ti", "1a", 0, 0, 0], ["Fe", "1c", 0.5, 0.5, 0.5], ["Co", "2g", 0, 0.5, 0.2618], ["Ir", "2g", 0, 0.5, 0.7491], ["Ga", "1b", 0.5, 0.5, 0], ["Ga", "1d", 0, 0, 0.5]], "relaxed_in": "r²SCAN", "starting_structure": "a calculated one from the Open Quantum Materials Database"}, "ground_state": {"method": "r²SCAN", "program": "dft", "energy_above_hull_meV_per_atom": 25, "magnetic_order": "ferromagnetic"}, "notes_on_the_results": {"notes": ["The free electrons' plasma energy is 3.08 eV (3.6 across c and 1.7 along c). The plasmon is given for light polarised across c, where the crystal conducts best. That polarisation's ε₁ first rises through zero at 0.73 eV, but with an ε₂ of 14 that is too damped to count as a plasmon. The lowest zero that is sharp, or has little loss, is the plasmon at 19.31 eV.", "Up to 8 eV, the mean ε₂ of the transitions between bands has a local peak of 31 at 2.3 eV. For light polarised across c, the ε₂ of the transitions between bands is already over 1 at 0.3 eV, the lowest energy that is looked at, so no onset is given. A clear window, in which it stays under 1 just above the plasmon, is looked for only where the plasmon lies under 5 eV.", "At 633 nm, depending on the polarisation, it reflects 53% across c and 55% along c, a contrast of 2 points.", "The absorption of a small sphere of it in water has no strong, clear peak between 0.5 and 5 eV, but rises to 50 μm² per μm³ by 5 eV. The sphere's plasmon needs ε₁ near −3.5 and a small ε₂.", "From 0.3 eV, the lowest energy that is looked at, to 0.73 eV, ε₁ is negative for one polarisation and positive for another, and that is the widest of several such stretches. But to count as hyperbolic it has to be larger in size than ε₂ in both, and no such range is 0.05 eV wide. Within that stretch it comes nearest at 0.54 eV, where ε is −19 + 24i across c and 13 + 15i along c."]}, "run_times": {"this_property": ["r²SCAN single point with independent-particle optics (8 atoms, 864 k-points, 131 bands, k·p interpolation between the k-points, spin-polarised): 2.9 min on 4 vCPUs (AMD EPYC)."]}}